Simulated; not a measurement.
{"formula": "V5Si3", "space_group": "I4/mcm", "property": "a calculation that gave no result", "of": {"calculation": "a search for hops in a learned potential", "settings": {"ion": "V", "by": "vacancy"}}, "method": {"name": "a search for hops in a learned potential, for the crystal as relaxed in r²SCAN", "program": "UPET 0.3.1, and the DFT code"}, "structure": {"cell": {"a": 9.351, "c": 4.697}, "sites": [["V", "4b", 0, 0.5, 0.25], ["V", "16k", 0.0745, 0.2246, 0], ["Si", "4a", 0, 0, 0.25], ["Si", "8h", 0.1659, 0.6659, 0]], "relaxed_in": "r²SCAN", "starting_structure": "a measured one from the Crystallography Open Database"}, "ground_state": {"method": "r²SCAN", "program": "dft", "energy_above_hull_meV_per_atom": 0, "magnetic_order": "none"}, "notes_on_the_results": {"notes": ["No barrier is given for V by vacancies in all three directions, since the lowest path that was found between V's own sites needs a hop of 3.07 Å, while Si's lie 2.47 Å from them, so that a cycle of jumps through those, which isn't tried, may be lower. So DFT had no sound path to calculate. The search ran in the learned potential PET-MAD, in a supercell of 48 atoms that repeats every 9.4 Å, with the crystal's lattice held. The vacancy and its saddles were then relaxed again in a cell of 288 atoms (16.4 Å), whose energies are given. The vacancy is lowest at V1. It is 0.18 eV higher at V2. Energies are counted from the vacancy's lowest form. The vacancy's lowest hops are one from V1 to V1, of 2.35 Å along c, with its saddle at 0.82 eV; one from V2 to V2, of 2.66 Å along ⟨110⟩, at 1.52 eV; one from V2 to V2, of 2.73 Å in the ac plane, at 2.24 eV; one from V1 to V2, of 2.91 Å, at 2.73 eV; one from V2 to V2, of 3.07 Å, at 3.62 eV. Of 10 candidate hops, 6 were followed to a saddle, and 1 of those proved to be several hops in a row. As the potential relaxes them, without DFT, the hops that it followed to a saddle cross the crystal in all three directions at 3.62 eV, which fails a check and may be far off. That figure doesn't count as a value. Every barrier, place, length and energy here, but the perfect crystal's, comes from structures that the learned potential relaxed and DFT didn't. In the supercell the potential has 0.96 eV for the saddle that limits its own easiest path, and on the same structures, with no atom moved, a second potential, PET-OMat, has 1.14 eV."]}, "run_times": {"this_calculation": ["The learned potential PET-MAD, relaxations and nudged elastic bands for a vacancy's hops, then single points of the smaller cell in PET-OMat (47 atoms, at least 6 paths, minima and saddles relaxed again with 287 atoms): 8.6 min on 16 vCPUs (Intel Xeon)."]}}